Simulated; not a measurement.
{"formula": "Y2WO6", "space_group": "P4_2/mnm", "property": "relaxed structure and formation energy", "method": {"name": "r²SCAN", "program": "dft", "known_error": "On oxides and halides in our tests, it missed measured formation enthalpies by 0.07 eV per atom and volumes by 1% on average. Its competing phases and elements may have used any of our builds. Put on one zero, their energies agreed within 0.13 meV per atom in nine of ten, but about one magnetic run in fifty ended in another state."}, "notes": ["A learned potential took the relaxation's first steps, and DFT finished it. No distortion of lower symmetry was looked for, except any that an order of spins or orbitals brings, so the crystal may be unstable against one.", "The values with spin–orbit coupling rest on a further run, with no atom moved. All the others leave it out.", "The hull is built from a list of measured and predicted phases of these elements, in the same method. Most of those were relaxed by a learned potential and then loosely by DFT, which in a few left the potential's cell as it was.", "In our tests the cohesive energies of 22 transition metals missed by 0.4 eV per atom on average, and a compound carries its elements' errors in proportion.", "A label such as O1 counts that element's sites, in the structure's order.", "The formation energy is relative to hcp Y (ferromagnetic in r²SCAN, unlike the real metal; the moments lower that metal by about 40 meV per Y atom), bcc W and O₂ molecules.", "In a wide-gap oxide of Ti, V, Nb, Ta, Mo or W, the gap in r²SCAN is typically 0 to 15% below the measured edge of absorption, by our tests."], "values": {"formation_energy_eV_per_atom": -3.226, "energy_above_hull_meV_per_atom": 95, "cohesive_energy_eV_per_atom": 6.92, "band_gap_eV": 3.09, "gap_is_direct": true, "least_direct_gap_eV": 3.09, "density_g_per_cm3": 6.24, "volume_Å3_per_atom": 13.53, "magnetic_order": "none", "formation_energy_with_spin_orbit_eV_per_atom": -3.22, "band_gap_with_spin_orbit_eV": 3.03, "least_direct_gap_with_spin_orbit_eV": 3.03, "dimensions_of_bonding": 3, "is_polar": false, "nearest_neighbours_Å": {"W–O": 1.93, "Y–O": 2.23}, "neighbours": {"Y": "6 O (2 at 2.23, 2 at 2.27 and 2 at 2.29 Å) [YO₆ octahedron, angles 69 to 102°]", "W": "6 O at 1.93 Å [WO₆ octahedron, angles 84 to 96°]", "O1": "1 W at 1.93 Å and 2 Y at 2.29 Å", "O2": "1 W at 1.93 Å and 2 Y at 2.23 and 2.27 Å"}, "shortest_distances_of_other_pairs_Å": {"Y–W": 3.3, "Y–Y": 3.32}, "lowest_mixture_of_other_formulas": [{"formula": "Y10W2O21", "space_group": "Pbcn", "share_of_atoms": 0.564, "formation_energy_eV_per_atom": -3.58, "structure_is_from": "the Materials Project"}, {"formula": "Y2W3O12", "space_group": "C2/c", "share_of_atoms": 0.436, "formation_energy_eV_per_atom": -2.866, "structure_is_by_analogy": true}], "energy_above_that_mixture_meV_per_atom": 43}, "measured": ["Measured on Y2WO6 (P21/m): density 6.63 g/cm³.", "Measured on Y2WO6 (P21/m): density 6630 kg/m³.", "Measured on Y2WO6 (P2/c): formation enthalpy -2929 kJ/mol.", "Measured on Y2WO6 (P2/c): formation enthalpy -2929 kJ/mol, or -3.373 eV/atom.", "Measured on Y2WO6 (P212121): volume 13.01 Å³/atom (diffraction)."], "structure": {"cell": {"a": 4.957, "c": 9.911}, "sites": [["Y", "4e", 0, 0, 0.3325], ["W", "2a", 0, 0, 0], ["O", "4f", 0.2748, 0.2748, 0], ["O", "8j", 0.3161, 0.3161, 0.3554]], "relaxed_in": "r²SCAN", "before_relaxation": {"source": "a calculated one from the Alexandria database", "space_group": "P4_2/mnm", "cell": {"a": 5.02, "c": 10.033}, "sites": [["Y", "4e", 0, 0, 0.3329], ["W", "2a", 0, 0, 0], ["O", "4f", 0.2767, 0.2767, 0], ["O", "8j", 0.3157, 0.3157, 0.3544]]}}, "notes_on_the_results": {"notes": ["Through its 6 O, Y shares edges with 1 Y and 1 W, and corners with 4 Y (Y–O–Y 119°) and 4 W. Through its 6 O, W shares edges with 2 Y, and corners with 8 Y.", "The crystal lies 95 meV per atom above another structure of this formula, one from the Materials Project in space group P2/c. That structure has a formation energy of −3.321 eV per atom and 12.4 Å³ per atom, and is listed with 36 atoms in its primitive cell. On its own mesh of k-points, that structure's gap is 3.8 eV in r²SCAN. The Materials Project or the COD lists a sample in that space group.", "No moments survive from a start with parallel spins.", "The band gap is direct, at Γ."]}, "run_times": {"relaxation_and_ground_state": ["The learned potential PET-MAD, first guess at the structure, which DFT may not use (18 atoms): 9 s on 4 vCPUs (Intel Xeon).", "r²SCAN single point, 3 runs (18 atoms): from 7 s (32 k-points) to 18 s (75 k-points, spin-polarised) on 4 vCPUs (AMD EPYC), summing to 41 s.", "r²SCAN relaxation (18 atoms, 75 k-points, 5 steps): 24 s on 4 vCPUs (AMD EPYC).", "r²SCAN single point with band energies (18 atoms, 75 k-points, bands at 45 k-points): 9 s on 16 vCPUs (AMD EPYC).", "r²SCAN single point with band energies (18 atoms, 75 k-points, bands at 3 k-points): 11 s on 4 vCPUs (AMD EPYC).", "r²SCAN+SOC single point with band energies (18 atoms, 32 k-points, bands at 9 k-points): 11 s on 16 vCPUs (AMD EPYC).", "Together these used 11 vCPU-minutes."]}}